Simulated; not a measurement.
{"formula": "Ni5Pt6", "space_group": "P2/m", "property": "orbital make-up of the electronic states", "method": {"name": "r²SCAN, with Löwdin's projections of the states", "program": "our DFT code", "known_error": "In our tests on 61 crystals, our DFT code and VASP agreed within 0.05 eV on a centre and 1 point on a share nine times in ten, but another choice of orbitals often changes a share by 10 to 60% of itself, and typically moves a centre by 0.1 eV, or by 0.3 for an early metal's d and 0.7 for a metal's p."}, "notes": ["Our DFT code projects the states on free atoms' orbitals, made orthogonal by Löwdin's method, and our own script averages over energy, so counts and shares are approximate.", "A shell's centre is the mean energy of the middle 80% of its filled states, over all its element's atoms, and its marks are the means around their 10% and 90% points. Its count includes its share of the bonds, so a formally empty shell has one too.", "Energies are from the Fermi level, and states are counted down to −12 eV. A shell may have gaps between its marks, so its centre is a mean and needn't be a level. Weight in a distant band can pull a mark far out, and the centre too.", "Densities of states are of both spins, and are converged to about 5%, except beside narrow peaks and in dips. Those at the Fermi level are averaged over about 0.1 eV, so beside a steep edge they take in its tail.", "The rest of the states lies in shells that aren't named, such as most elements' outer s, or in no orbital, as between the atoms. Most metals' empty p shells aren't projected on, so their neighbours' counts and shares take in part of that weight.", "These states are calculated without spin–orbit coupling, which would split Pt 5d.", "The remaining notes are on the crystal's structure and ground state.", "Another structure of this formula, one from Alexandria in space group P1, lies 34 meV per atom below the crystal.", "r²SCAN can give a metal moments that are too large, or that the real one lacks, and can choose the wrong order."], "values": {"filled_shells": {"Ni 3d": {"electrons_per_atom": 8.7, "centre_eV": -2.11, "lower_mark_eV": -4.5, "upper_mark_eV": -0.5}, "Pt 5d": {"electrons_per_atom": 9.0, "centre_eV": -3.48, "lower_mark_eV": -5.8, "upper_mark_eV": -0.9}}, "states_at_the_fermi_level_per_eV_per_atom": 0.89, "mean_states_per_eV_per_atom_in_ranges_from_the_fermi_level": {"−1.5 to 0 eV": 1.68, "−0.3 to 0 eV": 1.05, "0 to 0.3 eV": 0.77, "0 to 1.5 eV": 0.63}, "shares_at_the_fermi_level_percent": {"Ni 3d": 56, "Pt 5d": 31, "the rest": 13}, "states_at_the_fermi_level_per_eV_per_atom_of_its_element": {"Ni 3d": 1.09, "Pt 5d": 0.51}}, "structure": {"cell": {"a": 4.43, "b": 5.392, "c": 6.455, "beta": 94.75}, "sites": [["Ni", "1a", 0, 0, 0], ["Ni", "2m", 0.3344, 0, 0.666], ["Ni", "2n", 0.335, 0.5, 0.6675], ["Pt", "2j", 0.5, 0.253, 0], ["Pt", "4o", 0.1647, 0.2529, 0.3302]], "relaxed_in": "r²SCAN", "starting_structure": "a calculated one from the Alexandria database"}, "ground_state": {"method": "r²SCAN", "program": "our DFT code", "energy_above_hull_meV_per_atom": 82, "magnetic_order": "ferromagnetic"}, "notes_on_the_results": {"notes": ["Within 1.5 eV of the Fermi level the density of states, per eV and atom and averaged over about 0.1 eV, is highest (2.24) at −1.25 eV. Within 1.5 eV of the Fermi level it is lowest (0.21) at the upper end of that range."]}, "run_times": {"this_property": ["Our DFT code, r²SCAN single point with density of states (11 atoms, 336 k-points, 1,800-point k-mesh for the density of states, spin-polarised): 3.6 min on 16 vCPUs (Intel Xeon)."]}}